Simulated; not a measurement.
{"formula": "Ti2CuIn", "space_group": "P4/mmm", "property": "relaxed structure and formation energy", "method": {"name": "r²SCAN", "program": "dft", "known_error": "On alloys and other crystals with few anions or none in our tests, it missed measured formation enthalpies by 0.05 eV per atom and volumes by 1.5% on average. Its competing phases and elements may have used any of our builds. Put on one zero, their energies agreed within 0.13 meV per atom in nine of ten, but about one magnetic run in fifty ended in another state."}, "notes": ["A learned potential took the relaxation's first steps, and DFT finished it. No distortion of lower symmetry was looked for, except any that an order of spins or orbitals brings, so the crystal may be unstable against one.", "The hull is built from a list of measured and predicted phases of these elements, in the same method. Most of those were relaxed by a learned potential and then loosely by DFT, which in a few left the potential's cell as it was.", "In our tests the cohesive energies of 22 transition metals missed by 0.4 eV per atom on average, and a compound carries its elements' errors in proportion.", "The states at the Fermi level are averaged over about 0.1 eV.", "The formation energy is relative to ω-Ti (lower in r²SCAN than its usual form), fcc Cu and tetragonal In.", "r²SCAN can give a metal moments that are too large, or that the real one lacks, and can choose the wrong order."], "values": {"formation_energy_eV_per_atom": -0.174, "energy_above_hull_meV_per_atom": 50, "cohesive_energy_eV_per_atom": 4.09, "band_gap_eV": 0.0, "states_at_fermi_level_per_eV_per_atom": 0.6, "unenhanced_sommerfeld_coefficient_mJ_per_K2_per_mol_of_atoms": 1.41, "density_g_per_cm3": 6.8, "volume_Å3_per_atom": 16.74, "magnetic_order": "antiferromagnetic", "kind_of_order_is_decided_in_this_method": true, "net_moment_μB_per_formula_unit": 0.0, "dimensions_of_bonding": 3, "is_polar": false, "nearest_neighbours_Å": {"Ti–Cu": 2.69, "In–In": 2.89}, "neighbours": {"Ti": "4 Cu at 2.69 Å, 4 Ti at 2.89 Å and 4 In at 3.05 Å", "Cu": "8 Ti at 2.69 Å and 4 Cu at 2.89 Å [cuboctahedron]", "In": "4 In at 2.89 Å and 8 Ti at 3.05 Å [cuboctahedron]"}, "lowest_mixture_of_other_formulas": [{"formula": "Ti2Cu2In", "space_group": "P4_2/mnm", "share_of_atoms": 0.625, "formation_energy_eV_per_atom": -0.223, "structure_is_by_analogy": true}, {"formula": "Ti2In", "space_group": "I4/mmm", "share_of_atoms": 0.375, "formation_energy_eV_per_atom": -0.227, "structure_is_from": "OQMD"}], "energy_above_that_mixture_meV_per_atom": 50}, "structure": {"cell": {"a": 2.889, "c": 8.019}, "sites": [["Ti", "2g", 0, 0, 0.2175], ["Cu", "1c", 0.5, 0.5, 0], ["In", "1d", 0.5, 0.5, 0.5]], "relaxed_in": "r²SCAN", "before_relaxation": {"source": "a calculated one from the Alexandria database", "space_group": "P4/mmm", "cell": {"a": 2.922, "c": 7.893}, "sites": [["Ti", "2g", 0, 0, 0.219], ["Cu", "1c", 0.5, 0.5, 0], ["In", "1d", 0.5, 0.5, 0.5]]}}, "notes_on_the_results": {"notes": ["Another structure of this formula, one from Alexandria in space group I4/mmm, lies 13 meV per atom below the crystal. That structure has a formation energy of −0.187 eV per atom and 16.6 Å³ per atom, and is listed with 8 atoms in its primitive cell. On its own mesh of k-points, that structure's gap is zero in r²SCAN."]}, "run_times": {"relaxation_and_ground_state": ["The learned potential PET-MAD, first guess at the structure, which DFT may not use (4 atoms): 14 s on 4 vCPUs (AMD EPYC).", "r²SCAN single point, 13 runs: from 7 s (4 atoms, 432 k-points, light settings) to 38 s (8 atoms, 216 k-points, spin-polarised, light settings) on 4 vCPUs (Intel Xeon), summing to 4.3 min.", "r²SCAN single point (8 atoms, 1,536 k-points, spin-polarised): 18 s on 16 vCPUs (Intel Xeon).", "r²SCAN relaxation (4 atoms, 588 k-points, spin-polarised, 6 steps): 26 s on 4 vCPUs (Intel Xeon).", "r²SCAN relaxation (4 atoms, 3,072 k-points, spin-polarised, 6 steps): 14 s on 16 vCPUs (AMD EPYC).", "r²SCAN single point, 3 runs (8 atoms, spin-polarised, light settings): from 36 s (243 k-points) to 57 s (216 k-points) on 4 vCPUs (Intel Xeon), summing to 2.1 min.", "r²SCAN single point with band energies (8 atoms, 1,536 k-points, bands at 175 k-points, spin-polarised): 26 s on 16 vCPUs (Intel Xeon).", "Together these used 44 vCPU-minutes."]}}